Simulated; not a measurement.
{"formula": "La2CuCoO6", "space_group": "R-3", "property": "relaxed structure and formation energy", "method": {"name": "r²SCAN+U (U = 2.3 eV on Co)", "program": "dft", "known_error": "On oxides and halides with a U in our tests, it missed measured formation enthalpies by 0.03 eV per atom and volumes by 1% on average. Its competing phases and elements may have used any of our builds. Put on one zero, their energies agreed within 0.13 meV per atom in nine of ten, but about one magnetic run in fifty ended in another state."}, "notes": ["The hull is built from a list of measured and predicted phases of these elements, in the same method. Most of those were relaxed by a learned potential and then loosely by DFT, which in a few left the potential's cell as it was.", "The energies of the metals with a U, and of O₂, F₂ and Cl₂, each have a shift that is fitted to measured formation enthalpies.", "Through its 9 O, La shares faces with 1 Cu and 1 Co, edges with 6 La, 3 Cu and 3 Co, and corners with 6 La. Through its 6 O, Cu shares faces with 2 La, edges with 6 La, and corners with 6 Co. Through its 6 O, Co shares faces with 2 La, edges with 6 La, and corners with 6 Cu.", "The formation energy is relative to double hcp La, fcc Cu, Co's fitted energy and O₂'s fitted energy.", "r²SCAN binds monovalent Cu in oxides too weakly against divalent Cu and the metal, by about 0.1 eV for each Cu atom in our test against measurement. So it makes Cu₂O unstable against CuO and Cu, though the real one is stable.", "r²SCAN+U can choose the wrong magnetic order, or give one to a crystal that really has none."], "caution": "Some of these results are doubtful; see the notes after them.", "values": {"formation_energy_eV_per_atom": -2.447, "energy_above_hull_meV_per_atom": 3, "band_gap_eV": 0.67, "gap_is_direct": false, "least_direct_gap_eV": 1.05, "density_g_per_cm3": 7.08, "volume_Å3_per_atom": 11.65, "magnetic_order": "ferrimagnetic", "kind_of_order_is_decided_in_this_method": true, "net_moment_μB_per_formula_unit": 2.0, "dimensions_of_bonding": 3, "is_polar": false, "nearest_neighbours_Å": {"Co–O": 1.96, "Cu–O": 1.97, "La–O": 2.44}, "neighbours": {"La": "9 O (3 at 2.44, 3 at 2.72 and 3 at 2.74 Å) [3 more O at 3.10 Å]", "Cu": "6 O at 1.97 Å [CuO₆ octahedron]", "Co": "6 O at 1.96 Å [CoO₆ octahedron]", "O": "1 Co at 1.96 Å, 1 Cu at 1.97 Å (Co–O–Cu 161°) and 3 La (1 at 2.44, 1 at 2.72 and 1 at 2.74 Å)"}, "shortest_distances_of_other_pairs_Å": {"La–Cu": 3.28, "La–Co": 3.29, "La–La": 3.87, "Cu–Co": 3.88}, "lowest_mixture_of_other_formulas": [{"formula": "LaCoO3", "space_group": "R-3c", "share_of_atoms": 0.5, "formation_energy_eV_per_atom": -2.546, "structure_is_from": "the Materials Project"}, {"formula": "LaCuO3", "space_group": "R-3c", "share_of_atoms": 0.5, "formation_energy_eV_per_atom": -2.355, "structure_is_from": "the Materials Project"}], "energy_above_that_mixture_meV_per_atom": 3}, "structure": {"cell": {"a": 5.54, "c": 13.146}, "sites": [["La", "6c", 0, 0, 0.2498], ["Cu", "3a", 0, 0, 0], ["Co", "3b", 0, 0, 0.5], ["O", "18f", -0.0001, 0.4405, 0.2491]], "relaxed_in": "r²SCAN+U (U = 2.3 eV on Co)", "before_relaxation": {"source": "a calculated one from the Alexandria database", "space_group": "R-3", "cell": {"a": 5.55, "c": 13.179}, "sites": [["La", "6c", 0, 0, 0.2504], ["Cu", "3a", 0, 0, 0], ["Co", "3b", 0, 0, 0.5], ["O", "18f", 0.0086, 0.4435, 0.2487]]}}, "notes_on_the_results": {"notes": ["A learned potential took the relaxation's first steps, and DFT finished it. Its relaxation looked for no distortion of lower symmetry, except any that an order of spins or orbitals brings. A separate calculation of its harmonic phonons, in the same method, gave an imaginary mode. That may mean that the crystal would distort at 0 K, but in a metal or a magnet it can also be only an error of that calculation. These values are for the structure as given.", "Another structure of this formula, one from Alexandria in space group P2_1/c, is level with the crystal, and has nearly the same volume.", "The relaxed crystal is itself among the listed phases, one from our own calculations.", "Occupations of the d shells' natural orbitals, out of 1 for each spin, with U = 2.3 eV on Co: Co, majority 1.00 × 3, 0.95 × 2 and minority 0.99, 0.39 × 2, 0.13 × 2.", "The electrons with a U may settle in several states, and this is the lowest that a search found in this cell.", "The band gap is indirect, from the zone-boundary point k = (0.5, 0, 0.5) to a point near k = (0, 0.42, 0.88). Both edges of the gap belong to the majority spin. The least direct gap within one spin lies at the zone-boundary point k = (0.5, 0, 0.5). Here k is in the reciprocal axes of the conventional cell.", "The crystal has moments on Cu, which has no U, and in our tests on such compounds the gap in r²SCAN+U was typically a third of HSE06's."]}, "run_times": {"relaxation_and_ground_state": ["The learned potential PET-OMat, first guess at the structure, which DFT may not use (10 atoms): 8 s on 4 vCPUs (AMD EPYC).", "r²SCAN+U single point, 3 runs (spin-polarised): from 11 s (10 atoms, 98 k-points, light settings) to 33 s (10 atoms, 98 k-points) on 4 vCPUs (AMD EPYC), summing to 64 s.", "r²SCAN+U single point, 2 runs (20 atoms, 64 k-points, spin-polarised, light settings): 14 to 23 s each on 16 vCPUs (AMD EPYC).", "r²SCAN+U search for the lowest filling of the orbitals, 2 runs (10 atoms, 3×3×3 k-mesh, spin-polarised, light settings): 8 to 76 s each on 4 vCPUs (AMD EPYC).", "r²SCAN+U single point, 11 runs: from 7 s (10 atoms, 50 k-points, spin-polarised, light settings) to 32 s (20 atoms, 49 k-points, spin-polarised, light settings) on 4 vCPUs (AMD EPYC), summing to 2.7 min.", "r²SCAN+U single point, 7 runs (spin-polarised): from 13 s (10 atoms, 400 k-points) to 2.0 min (40 atoms, 84 k-points) on 16 vCPUs (AMD EPYC), summing to 7.4 min.", "r²SCAN+U relaxation, 5 runs (spin-polarised): from 10 s (10 atoms, 162 k-points, 5 steps) to 7.8 min (40 atoms, 48 k-points, 18 steps) on 16 vCPUs (AMD EPYC), summing to 10 min.", "r²SCAN+U single point with band energies, 2 runs (10 atoms, 7×7×7 k-mesh, spin-polarised): 16 s (bands at 174 k-points) and 21 s (bands at 22 k-points) on 16 vCPUs.", "Together these used 5.4 vCPU-hours."]}}